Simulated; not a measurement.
{"series": "A free film of ZrO2 with faces that come from the fluorite cube's {100}, 8 layers of cations thick, at its crystal's own lattice, with 2 × (H2O taken up) on each face of the cell", "what_changes": "the phase and its face", "about": "These values are gathered from the members' own records, and the series may have further members that aren't given here. A pair of members is compared in the methods that have both. The methods disagree on it if two put it in opposite orders, each by more than any stated margin, and it's otherwise too close to tell if one is within that margin. Signs are counted likewise. A percentage is null where the mean size is within the margin. Agreement between methods doesn't show that they're right.", "quantities": [{"quantity": "the mean surface energy of its two faces, against free H2O at 0 K, in J/m²", "methods_and_checks": ["Single points, in VASP unless another code is named, on r²SCAN+rVV10 structures that the learned potential PET-MAD searched, at 0 K with static nuclei. One-shot HSE06 is HSE06's energy and levels on r²SCAN+rVV10's orbitals, without self-consistency. r²SCAN+rVV10's adsorption energies of water, with no vibrations, against 10 heats measured on oxides' powders: 39% off on average (our mark is 25%), and 10 are too large in size; the changes between them are 59% off (mark 50%), and 26 of 33 go the right way. This missed our marks. r²SCAN+rVV10's adsorption energies of water and ammonia, with no vibrations, against 6 from thermal desorption off single faces of TiO2 and MgO: 24% off on average (our mark is 25%), and 5 are too large in size; the changes between them are 40% off (mark 50%), and 6 of 6 go the right way. This met our marks. r²SCAN+rVV10's surface energies with water, against 7 measured on powders: 62% off on average (our mark is 25%), and 0 are too large in size; the changes between them are 92% off (mark 50%), and 13 of 17 go the right way. This missed our marks. A search with twice the effort, from another seed, found a lower form, by over 0.02 J/m², in 3 of 34 films with an ending or moved ions that keep their phase. The largest gain was 0.09 J/m², or 8% of their mean surface energy. The records give the forms so found, but a film with no such start may have missed as much."], "members": [{"member": "monoclinic (P2₁/c), (001)", "r²SCAN+rVV10": -0.052, "r²SCAN": -0.094, "PBEsol": -0.137, "LDA": -0.388, "one-shot HSE06": 0.025, "HSE06": 0.019}, {"member": "polar orthorhombic (Pca2₁), (001)", "note": "It has left its phase, as it was cut."}, {"member": "polar orthorhombic (Pca2₁), (010)", "note": "The bare film that its change counts from is only metastable, 0.12 J/m² over one that has left the phase, in r²SCAN+rVV10.", "r²SCAN+rVV10": -0.125, "r²SCAN": -0.164, "PBEsol": -0.173, "LDA": -0.45, "one-shot HSE06": -0.051, "HSE06": -0.056}, {"member": "polar orthorhombic (Pca2₁), (100)", "r²SCAN+rVV10": -0.089, "r²SCAN": -0.133, "PBEsol": -0.192, "LDA": -0.478, "one-shot HSE06": -0.009, "HSE06": -0.014}, {"member": "tetragonal (P4₂/nmc), (001)", "note": "A film that we count as having left this phase is 0.43 J/m² lower in r²SCAN+rVV10. Any faces with which it leaves its phase are passed over, so its faces needn't be those that it has at other thicknesses.", "r²SCAN+rVV10": 0.2, "r²SCAN": 0.178, "PBEsol": 0.095, "LDA": -0.272, "one-shot HSE06": 0.286, "HSE06": 0.273}, {"member": "tetragonal (P4₂/nmc), (110)", "note": "The bare film that its change counts from is only metastable, 0.48 J/m² over one that has left the phase, in r²SCAN+rVV10.", "r²SCAN+rVV10": -0.227, "r²SCAN": -0.258, "PBEsol": -0.293, "LDA": -0.627, "one-shot HSE06": -0.113, "HSE06": -0.119}], "agreement": {"margin": 0.02, "all methods": {"on_each_member's_sign": {"agree": 2, "disagree": 2, "too_close_to_tell": 1}, "on_each_pair's_order": {"agree": 9, "disagree": 1}}, "r²SCAN against r²SCAN+rVV10": {"on_each_member's_sign": {"agree": 5, "disagree": 0}, "on_each_pair's_order": {"agree": 10, "disagree": 0}, "mean_difference": -0.0356, "mean_absolute_difference_as_percent_of_the_mean_size": 25.7, "mean_absolute_difference_in_changes_between_members_as_percent_of_their_mean_size": 5.9}, "PBEsol against r²SCAN+rVV10": {"on_each_member's_sign": {"agree": 5, "disagree": 0}, "on_each_pair's_order": {"agree": 9, "disagree": 0, "too_close_to_tell": 1}, "mean_difference": -0.0814, "mean_absolute_difference_as_percent_of_the_mean_size": 58.7, "mean_absolute_difference_in_changes_between_members_as_percent_of_their_mean_size": 16.3}, "LDA against r²SCAN+rVV10": {"on_each_member's_sign": {"agree": 4, "disagree": 1}, "on_each_pair's_order": {"agree": 9, "disagree": 1}, "mean_difference": -0.384, "mean_absolute_difference_as_percent_of_the_mean_size": 277.3, "mean_absolute_difference_in_changes_between_members_as_percent_of_their_mean_size": 38.6}, "one-shot HSE06 against r²SCAN+rVV10": {"on_each_member's_sign": {"agree": 3, "disagree": 1, "too_close_to_tell": 1}, "on_each_pair's_order": {"agree": 10, "disagree": 0}, "mean_difference": 0.0862, "mean_absolute_difference_as_percent_of_the_mean_size": 62.2, "mean_absolute_difference_in_changes_between_members_as_percent_of_their_mean_size": 9.6}, "HSE06 against r²SCAN+rVV10": {"on_each_member's_sign": {"agree": 3, "disagree": 0, "too_close_to_tell": 2}, "on_each_pair's_order": {"agree": 10, "disagree": 0}, "mean_difference": 0.0792, "mean_absolute_difference_as_percent_of_the_mean_size": 57.1, "mean_absolute_difference_in_changes_between_members_as_percent_of_their_mean_size": 8.8}}}, {"quantity": "the film's energy over the compound's usual crystal, against free H2O at 0 K, in meV per cation", "methods_and_checks": ["Single points, in VASP unless another code is named, on r²SCAN+rVV10 structures that the learned potential PET-MAD searched, at 0 K with static nuclei. One-shot HSE06 is HSE06's energy and levels on r²SCAN+rVV10's orbitals, without self-consistency. r²SCAN+rVV10's adsorption energies of water, with no vibrations, against 10 heats measured on oxides' powders: 39% off on average (our mark is 25%), and 10 are too large in size; the changes between them are 59% off (mark 50%), and 26 of 33 go the right way. This missed our marks. r²SCAN+rVV10's adsorption energies of water and ammonia, with no vibrations, against 6 from thermal desorption off single faces of TiO2 and MgO: 24% off on average (our mark is 25%), and 5 are too large in size; the changes between them are 40% off (mark 50%), and 6 of 6 go the right way. This met our marks. r²SCAN+rVV10's surface energies with water, against 7 measured on powders: 62% off on average (our mark is 25%), and 0 are too large in size; the changes between them are 92% off (mark 50%), and 13 of 17 go the right way. This missed our marks. A search with twice the effort, from another seed, found a lower form, by over 0.02 J/m², in 3 of 34 films with an ending or moved ions that keep their phase. The largest gain was 0.09 J/m², or 8% of their mean surface energy. The records give the forms so found, but a film with no such start may have missed as much."], "members": [{"member": "monoclinic (P2₁/c), (001)", "r²SCAN+rVV10": -10.9, "r²SCAN": -19.7, "PBEsol": -28.7, "LDA": -81.2, "one-shot HSE06": 5.2, "HSE06": 4.1}, {"member": "polar orthorhombic (Pca2₁), (001)", "note": "It has left its phase, as it was cut.", "r²SCAN+rVV10": 8.1, "r²SCAN": 6.5, "PBEsol": -5.1, "LDA": -90.5, "one-shot HSE06": 21.2, "HSE06": 20.4}, {"member": "polar orthorhombic (Pca2₁), (010)", "note": "The bare film that its change counts from is only metastable, 0.12 J/m² over one that has left the phase, in r²SCAN+rVV10.", "r²SCAN+rVV10": 8.5, "r²SCAN": 15.7, "PBEsol": 16.0, "LDA": -54.0, "one-shot HSE06": 51.6, "HSE06": 51.0}, {"member": "polar orthorhombic (Pca2₁), (100)", "r²SCAN+rVV10": 16.9, "r²SCAN": 23.3, "PBEsol": 13.7, "LDA": -55.9, "one-shot HSE06": 60.5, "HSE06": 59.9}, {"member": "tetragonal (P4₂/nmc), (001)", "note": "A film that we count as having left this phase is 0.43 J/m² lower in r²SCAN+rVV10. Any faces with which it leaves its phase are passed over, so its faces needn't be those that it has at other thicknesses.", "r²SCAN+rVV10": 101.1, "r²SCAN": 115.6, "PBEsol": 97.9, "LDA": -0.2, "one-shot HSE06": 154.3, "HSE06": 150.5}, {"member": "tetragonal (P4₂/nmc), (110)", "note": "The bare film that its change counts from is only metastable, 0.48 J/m² over one that has left the phase, in r²SCAN+rVV10.", "r²SCAN+rVV10": 14.0, "r²SCAN": 26.5, "PBEsol": 18.2, "LDA": -74.7, "one-shot HSE06": 73.3, "HSE06": 70.8}], "agreement": {"margin": 3.0, "all methods": {"on_each_member's_sign": {"agree": 0, "disagree": 5, "too_close_to_tell": 1}, "on_each_pair's_order": {"agree": 10, "disagree": 3, "too_close_to_tell": 2}}, "r²SCAN against r²SCAN+rVV10": {"on_each_member's_sign": {"agree": 6, "disagree": 0}, "on_each_pair's_order": {"agree": 13, "disagree": 0, "too_close_to_tell": 2}, "mean_difference": 5.03, "mean_absolute_difference_as_percent_of_the_mean_size": 32.0, "mean_absolute_difference_in_changes_between_members_as_percent_of_their_mean_size": 27.0}, "PBEsol against r²SCAN+rVV10": {"on_each_member's_sign": {"agree": 5, "disagree": 1}, "on_each_pair's_order": {"agree": 11, "disagree": 0, "too_close_to_tell": 4}, "mean_difference": -4.28, "mean_absolute_difference_as_percent_of_the_mean_size": 30.8, "mean_absolute_difference_in_changes_between_members_as_percent_of_their_mean_size": 30.2}, "LDA against r²SCAN+rVV10": {"on_each_member's_sign": {"agree": 1, "disagree": 4, "too_close_to_tell": 1}, "on_each_pair's_order": {"agree": 10, "disagree": 2, "too_close_to_tell": 3}, "mean_difference": -82.4, "mean_absolute_difference_as_percent_of_the_mean_size": 309.8, "mean_absolute_difference_in_changes_between_members_as_percent_of_their_mean_size": 49.8}, "one-shot HSE06 against r²SCAN+rVV10": {"on_each_member's_sign": {"agree": 5, "disagree": 1}, "on_each_pair's_order": {"agree": 13, "disagree": 0, "too_close_to_tell": 2}, "mean_difference": 38.1, "mean_absolute_difference_as_percent_of_the_mean_size": 143.2, "mean_absolute_difference_in_changes_between_members_as_percent_of_their_mean_size": 57.9}, "HSE06 against r²SCAN+rVV10": {"on_each_member's_sign": {"agree": 5, "disagree": 1}, "on_each_pair's_order": {"agree": 13, "disagree": 0, "too_close_to_tell": 2}, "mean_difference": 36.5, "mean_absolute_difference_as_percent_of_the_mean_size": 137.3, "mean_absolute_difference_in_changes_between_members_as_percent_of_their_mean_size": 55.1}}}, {"quantity": "the film's gap, in eV", "methods_and_checks": ["Single points, in VASP unless another code is named, on r²SCAN+rVV10 structures that the learned potential PET-MAD searched, at 0 K with static nuclei. One-shot HSE06 is HSE06's energy and levels on r²SCAN+rVV10's orbitals, without self-consistency. The crystals' ionisation energies in HSE06, one-shot or self-consistent, against 9 from photoemission on oxides and GaN: 7% off on average (our mark is 10%), and 3 are too large in size; the changes between them are 71% off (mark 50%), and 24 of 27 go the right way. This missed our marks. A search with twice the effort, from another seed, found a lower form, by over 0.02 J/m², in 3 of 34 films with an ending or moved ions that keep their phase. The largest gain was 0.09 J/m², or 8% of their mean surface energy. The records give the forms so found, but a film with no such start may have missed as much. With hydrogen on the faces, the levels depend on which of several nearly tied arrangements is lowest. In 33 of our first 94 watered films with several forms, those within 0.1 eV of each other differed by over 0.5 eV in the vacuum's step, and by up to 1.9 eV, or 30% of an ionisation energy. One-shot gaps are wider than self-consistent ones by 10% in TiO2, 32% in CeO2, and within 5% of them in our other compounds that had both."], "members": [{"member": "monoclinic (P2₁/c), (001)", "r²SCAN+rVV10": 4.19, "one-shot HSE06": 5.37, "HSE06": 5.28}, {"member": "polar orthorhombic (Pca2₁), (001)", "note": "It has left its phase, as it was cut.", "r²SCAN+rVV10": 4.5, "one-shot HSE06": 5.45, "HSE06": 5.25}, {"member": "polar orthorhombic (Pca2₁), (010)", "note": "The bare film that its change counts from is only metastable, 0.12 J/m² over one that has left the phase, in r²SCAN+rVV10.", "r²SCAN+rVV10": 4.44, "one-shot HSE06": 5.68, "HSE06": 5.57}, {"member": "polar orthorhombic (Pca2₁), (100)", "r²SCAN+rVV10": 4.49, "one-shot HSE06": 5.72, "HSE06": 5.62}, {"member": "tetragonal (P4₂/nmc), (001)", "note": "A film that we count as having left this phase is 0.43 J/m² lower in r²SCAN+rVV10. Any faces with which it leaves its phase are passed over, so its faces needn't be those that it has at other thicknesses.", "r²SCAN+rVV10": 4.33, "one-shot HSE06": 5.66, "HSE06": 5.54}, {"member": "tetragonal (P4₂/nmc), (110)", "note": "The bare film that its change counts from is only metastable, 0.48 J/m² over one that has left the phase, in r²SCAN+rVV10.", "r²SCAN+rVV10": 4.6, "one-shot HSE06": 5.85, "HSE06": 5.74}], "agreement": {"margin": 0.05, "all methods": {"on_each_member's_sign": {"agree": 6, "disagree": 0}, "on_each_pair's_order": {"agree": 9, "disagree": 2, "too_close_to_tell": 4}}, "one-shot HSE06 against r²SCAN+rVV10": {"on_each_member's_sign": {"agree": 6, "disagree": 0}, "on_each_pair's_order": {"agree": 10, "disagree": 2, "too_close_to_tell": 3}, "mean_difference": 1.2, "mean_absolute_difference_as_percent_of_the_mean_size": 27.0, "mean_absolute_difference_in_changes_between_members_as_percent_of_their_mean_size": 81.2}, "HSE06 against r²SCAN+rVV10": {"on_each_member's_sign": {"agree": 6, "disagree": 0}, "on_each_pair's_order": {"agree": 9, "disagree": 2, "too_close_to_tell": 4}, "mean_difference": 1.07, "mean_absolute_difference_as_percent_of_the_mean_size": 24.3, "mean_absolute_difference_in_changes_between_members_as_percent_of_their_mean_size": 93.9}}}, {"quantity": "the crystal's ionisation energy through the film's faces, as their mean, in eV", "methods_and_checks": ["Single points, in VASP unless another code is named, on r²SCAN+rVV10 structures that the learned potential PET-MAD searched, at 0 K with static nuclei. One-shot HSE06 is HSE06's energy and levels on r²SCAN+rVV10's orbitals, without self-consistency. The crystals' ionisation energies in HSE06, one-shot or self-consistent, against 9 from photoemission on oxides and GaN: 7% off on average (our mark is 10%), and 3 are too large in size; the changes between them are 71% off (mark 50%), and 24 of 27 go the right way. This missed our marks. A search with twice the effort, from another seed, found a lower form, by over 0.02 J/m², in 3 of 34 films with an ending or moved ions that keep their phase. The largest gain was 0.09 J/m², or 8% of their mean surface energy. The records give the forms so found, but a film with no such start may have missed as much. With hydrogen on the faces, the levels depend on which of several nearly tied arrangements is lowest. In 33 of our first 94 watered films with several forms, those within 0.1 eV of each other differed by over 0.5 eV in the vacuum's step, and by up to 1.9 eV, or 30% of an ionisation energy. One-shot gaps are wider than self-consistent ones by 10% in TiO2, 32% in CeO2, and within 5% of them in our other compounds that had both."], "members": [{"member": "monoclinic (P2₁/c), (001)", "r²SCAN+rVV10": 6.4, "one-shot HSE06": 7.13, "HSE06": 7.1}, {"member": "polar orthorhombic (Pca2₁), (001)", "note": "It has left its phase, as it was cut."}, {"member": "polar orthorhombic (Pca2₁), (010)", "note": "The bare film that its change counts from is only metastable, 0.12 J/m² over one that has left the phase, in r²SCAN+rVV10.", "r²SCAN+rVV10": 7.19, "one-shot HSE06": 7.94, "HSE06": 7.98}, {"member": "polar orthorhombic (Pca2₁), (100)", "r²SCAN+rVV10": 6.3, "one-shot HSE06": 7.04, "HSE06": 7.04}, {"member": "tetragonal (P4₂/nmc), (001)", "note": "A film that we count as having left this phase is 0.43 J/m² lower in r²SCAN+rVV10. Any faces with which it leaves its phase are passed over, so its faces needn't be those that it has at other thicknesses.", "r²SCAN+rVV10": 6.86, "one-shot HSE06": 7.58, "HSE06": 7.57}, {"member": "tetragonal (P4₂/nmc), (110)", "note": "The bare film that its change counts from is only metastable, 0.48 J/m² over one that has left the phase, in r²SCAN+rVV10.", "r²SCAN+rVV10": 6.08, "one-shot HSE06": 6.8, "HSE06": 6.8}], "agreement": {"margin": 0.05, "all methods": {"on_each_member's_sign": {"agree": 5, "disagree": 0}, "on_each_pair's_order": {"agree": 10, "disagree": 0}}, "one-shot HSE06 against r²SCAN+rVV10": {"on_each_member's_sign": {"agree": 5, "disagree": 0}, "on_each_pair's_order": {"agree": 10, "disagree": 0}, "mean_difference": 0.732, "mean_absolute_difference_as_percent_of_the_mean_size": 11.1, "mean_absolute_difference_in_changes_between_members_as_percent_of_their_mean_size": 2.9}, "HSE06 against r²SCAN+rVV10": {"on_each_member's_sign": {"agree": 5, "disagree": 0}, "on_each_pair's_order": {"agree": 10, "disagree": 0}, "mean_difference": 0.732, "mean_absolute_difference_as_percent_of_the_mean_size": 11.1, "mean_absolute_difference_in_changes_between_members_as_percent_of_their_mean_size": 7.6}}}, {"quantity": "the energy of the change from the bare film, against free H2O at 0 K, in eV for each (H2O taken up)", "methods_and_checks": ["Single points, in VASP unless another code is named, on r²SCAN+rVV10 structures that the learned potential PET-MAD searched, at 0 K with static nuclei. One-shot HSE06 is HSE06's energy and levels on r²SCAN+rVV10's orbitals, without self-consistency. r²SCAN+rVV10's adsorption energies of water, with no vibrations, against 10 heats measured on oxides' powders: 39% off on average (our mark is 25%), and 10 are too large in size; the changes between them are 59% off (mark 50%), and 26 of 33 go the right way. This missed our marks. r²SCAN+rVV10's adsorption energies of water and ammonia, with no vibrations, against 6 from thermal desorption off single faces of TiO2 and MgO: 24% off on average (our mark is 25%), and 5 are too large in size; the changes between them are 40% off (mark 50%), and 6 of 6 go the right way. This met our marks. r²SCAN+rVV10's surface energies with water, against 7 measured on powders: 62% off on average (our mark is 25%), and 0 are too large in size; the changes between them are 92% off (mark 50%), and 13 of 17 go the right way. This missed our marks. A search with twice the effort, from another seed, found a lower form, by over 0.02 J/m², in 3 of 34 films with an ending or moved ions that keep their phase. The largest gain was 0.09 J/m², or 8% of their mean surface energy. The records give the forms so found, but a film with no such start may have missed as much."], "members": [{"member": "monoclinic (P2₁/c), (001)", "r²SCAN+rVV10": -1.579, "r²SCAN": -1.405, "PBEsol": -1.415, "LDA": -1.872, "one-shot HSE06": -1.219, "HSE06": -1.223}, {"member": "polar orthorhombic (Pca2₁), (010)", "note": "The bare film that its change counts from is only metastable, 0.12 J/m² over one that has left the phase, in r²SCAN+rVV10.", "r²SCAN+rVV10": -1.856, "r²SCAN": -1.695, "PBEsol": -1.575, "LDA": -1.99, "one-shot HSE06": -1.507, "HSE06": -1.508}, {"member": "polar orthorhombic (Pca2₁), (100)", "r²SCAN+rVV10": -1.497, "r²SCAN": -1.321, "PBEsol": -1.33, "LDA": -1.786, "one-shot HSE06": -1.115, "HSE06": -1.119}, {"member": "tetragonal (P4₂/nmc), (001)", "note": "A film that we count as having left this phase is 0.43 J/m² lower in r²SCAN+rVV10. Any faces with which it leaves its phase are passed over, so its faces needn't be those that it has at other thicknesses.", "r²SCAN+rVV10": -1.171, "r²SCAN": -0.975, "PBEsol": -1.016, "LDA": -1.562, "one-shot HSE06": -0.794, "HSE06": -0.807}, {"member": "tetragonal (P4₂/nmc), (110)", "note": "The bare film that its change counts from is only metastable, 0.48 J/m² over one that has left the phase, in r²SCAN+rVV10.", "r²SCAN+rVV10": -1.872, "r²SCAN": -1.677, "PBEsol": -1.678, "LDA": -2.236, "one-shot HSE06": -1.49, "HSE06": -1.494}], "agreement": {"margin": 0.03, "all methods": {"on_each_member's_sign": {"agree": 5, "disagree": 0}, "on_each_pair's_order": {"agree": 9, "disagree": 0, "too_close_to_tell": 1}}, "r²SCAN against r²SCAN+rVV10": {"on_each_member's_sign": {"agree": 5, "disagree": 0}, "on_each_pair's_order": {"agree": 9, "disagree": 0, "too_close_to_tell": 1}, "mean_difference": 0.18, "mean_absolute_difference_as_percent_of_the_mean_size": 11.3, "mean_absolute_difference_in_changes_between_members_as_percent_of_their_mean_size": 5.2}, "PBEsol against r²SCAN+rVV10": {"on_each_member's_sign": {"agree": 5, "disagree": 0}, "on_each_pair's_order": {"agree": 9, "disagree": 0, "too_close_to_tell": 1}, "mean_difference": 0.192, "mean_absolute_difference_as_percent_of_the_mean_size": 12.1, "mean_absolute_difference_in_changes_between_members_as_percent_of_their_mean_size": 16.0}, "LDA against r²SCAN+rVV10": {"on_each_member's_sign": {"agree": 5, "disagree": 0}, "on_each_pair's_order": {"agree": 9, "disagree": 0, "too_close_to_tell": 1}, "mean_difference": -0.294, "mean_absolute_difference_as_percent_of_the_mean_size": 18.4, "mean_absolute_difference_in_changes_between_members_as_percent_of_their_mean_size": 33.4}, "one-shot HSE06 against r²SCAN+rVV10": {"on_each_member's_sign": {"agree": 5, "disagree": 0}, "on_each_pair's_order": {"agree": 9, "disagree": 0, "too_close_to_tell": 1}, "mean_difference": 0.37, "mean_absolute_difference_as_percent_of_the_mean_size": 23.2, "mean_absolute_difference_in_changes_between_members_as_percent_of_their_mean_size": 5.0}, "HSE06 against r²SCAN+rVV10": {"on_each_member's_sign": {"agree": 5, "disagree": 0}, "on_each_pair's_order": {"agree": 9, "disagree": 0, "too_close_to_tell": 1}, "mean_difference": 0.365, "mean_absolute_difference_as_percent_of_the_mean_size": 22.9, "mean_absolute_difference_in_changes_between_members_as_percent_of_their_mean_size": 4.7}}}, {"quantity": "the mean surface stress, in N/m", "methods_and_checks": ["Single points, in VASP unless another code is named, on r²SCAN+rVV10 structures that the learned potential PET-MAD searched, at 0 K with static nuclei. One-shot HSE06 is HSE06's energy and levels on r²SCAN+rVV10's orbitals, without self-consistency. It hasn't been checked against measurements. A search with twice the effort, from another seed, found a lower form, by over 0.02 J/m², in 3 of 34 films with an ending or moved ions that keep their phase. The largest gain was 0.09 J/m², or 8% of their mean surface energy. The records give the forms so found, but a film with no such start may have missed as much."], "members": [{"member": "monoclinic (P2₁/c), (001)", "r²SCAN+rVV10": 0.64}, {"member": "polar orthorhombic (Pca2₁), (001)", "note": "It has left its phase, as it was cut."}, {"member": "polar orthorhombic (Pca2₁), (010)", "note": "The bare film that its change counts from is only metastable, 0.12 J/m² over one that has left the phase, in r²SCAN+rVV10.", "r²SCAN+rVV10": -1.07}, {"member": "polar orthorhombic (Pca2₁), (100)", "r²SCAN+rVV10": -0.37}, {"member": "tetragonal (P4₂/nmc), (001)", "note": "A film that we count as having left this phase is 0.43 J/m² lower in r²SCAN+rVV10. Any faces with which it leaves its phase are passed over, so its faces needn't be those that it has at other thicknesses.", "r²SCAN+rVV10": -1.82}, {"member": "tetragonal (P4₂/nmc), (110)", "note": "The bare film that its change counts from is only metastable, 0.48 J/m² over one that has left the phase, in r²SCAN+rVV10.", "r²SCAN+rVV10": -0.22}]}, {"quantity": "the polar shift in the film's middle, as a percentage of the crystal's", "methods_and_checks": ["Single points, in VASP unless another code is named, on r²SCAN+rVV10 structures that the learned potential PET-MAD searched, at 0 K with static nuclei. One-shot HSE06 is HSE06's energy and levels on r²SCAN+rVV10's orbitals, without self-consistency. It hasn't been checked against measurements. A search with twice the effort, from another seed, found a lower form, by over 0.02 J/m², in 3 of 34 films with an ending or moved ions that keep their phase. The largest gain was 0.09 J/m², or 8% of their mean surface energy. The records give the forms so found, but a film with no such start may have missed as much. With hydrogen on the faces, the levels depend on which of several nearly tied arrangements is lowest. In 33 of our first 94 watered films with several forms, those within 0.1 eV of each other differed by over 0.5 eV in the vacuum's step, and by up to 1.9 eV, or 30% of an ionisation energy."], "members": [{"member": "polar orthorhombic (Pca2₁), (001)", "note": "It has left its phase, as it was cut."}, {"member": "polar orthorhombic (Pca2₁), (010)", "note": "The bare film that its change counts from is only metastable, 0.12 J/m² over one that has left the phase, in r²SCAN+rVV10.", "r²SCAN+rVV10": 103.0}, {"member": "polar orthorhombic (Pca2₁), (100)", "r²SCAN+rVV10": 98.0}]}]}